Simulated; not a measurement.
{"formula": "BaCl2", "space_group": "P-62m", "property": "large polarons", "method": {"name": "r²SCAN+rVV10, by Fröhlich's model and Feynman's solution of it, from the band masses, the Born charges and the vibrations at Γ, with the response to a field in r²SCAN", "program": "dft", "known_error": "In our tests on six simple semiconductors and halides, the electrons' coupling lay within 20% of the value that follows from measurements in five (listed by Devreese, arXiv:cond-mat/0004497) and was half of it in CuCl (whose measured phonon we took from memory), and holes, edges of d or f bands and compounds of Pb, Bi or Po weren't tested."}, "notes": ["Masses are in electron masses, at the polar phonons' energy from each band edge, and α is the Fröhlich coupling. The model leaves out short-range forces, which can trap a carrier whatever its α.", "The remaining notes are on the crystal's structure and ground state.", "The gap of a halide in r²SCAN+rVV10 is typically 25 to 35% too narrow, by our tests."], "values": {"electron_frohlich_coupling": 4.09, "electron_polaron_binding_meV": 101, "electron_polaron_mass_m_e": 1.6, "hole_frohlich_coupling": 9.04, "hole_polaron_binding_meV": null, "hole_polaron_mass_m_e": null, "mean_longitudinal_polar_phonon_meV": 23}, "structure": {"cell": {"a": 8.052, "c": 4.613}, "sites": [["Ba", "1a", 0, 0, 0], ["Ba", "2d", "1/3", "2/3", 0.5], ["Cl", "3f", 0.4109, 0, 0], ["Cl", "3g", 0.7439, 0, 0.5]], "relaxed_in": "r²SCAN+rVV10", "starting_structure": "a calculated one from the Materials Project"}, "ground_state": {"method": "r²SCAN+rVV10", "program": "dft", "energy_above_hull_meV_per_atom": 0, "magnetic_order": "none"}, "notes_on_the_results": {"notes": ["ε∞ is 3.12 and ε₀ is 9.63, and 1/ε∞ − 1/ε₀, as a mean over directions, is 0.216. The longitudinal polar modes that screen most lie between 14 and 29 meV.", "Electrons, at Γ: the conductivity mass is 0.60, and α uses ⟨√m⟩² = 0.60. Summed over the polar modes, α is 4.09, and with a mean phonon of 23 meV the length √(ħ/2mω) is 16.5 Å. The polaron is bound by 101 meV, and its mass is 1.6.", "Holes, at Γ: the conductivity mass is 2.4, and α uses ⟨√m⟩² = 2.9, over 3 bands. Summed over the polar modes, α is 9.04, and with a mean phonon of 23 meV the length √(ħ/2mω) is 7.5 Å. The polaron is bound by 269 meV, and its mass is 180. With the band's anisotropy, the coupling adds to the polaron's mass, to first order, as α = 10.01 would in a round band. The bands' mixing, which is left out, would make the polaron heavier. By direction and band, the masses run from about 0.55 to 18 or more, so one mass stands for them only roughly. The polaron's binding and mass count as no value, since so strongly coupled a carrier may well trap itself and hop, which a large polaron's model doesn't describe. Another valley at L, 0.08 eV further from the gap, is left out.", "Each band within 0.12 eV of an edge is calculated out to 0.4 Å⁻¹ from it, and interpolated smoothly between the calculated directions. The conductivity mass is from the carriers' mean squared speed in those bands, by Boltzmann's weights. Their kT is set to two fifths of the phonons' energy, so that a parabolic band's current would be carried at that energy.", "For the coupling and the range of masses, a band is taken as a parabola in each direction, which understates α and the polaron's mass where it flattens further out. Where it doesn't reach the phonons' energy, the parabola is fitted where it comes nearest to that, and is rough. In the coupling, a split-off band counts by its Boltzmann factor at 300 K, or is left out if it's over 0.04 eV away and flat in some direction. A polaron's mass is the conductivity mass times the factor that Feynman's whole solution gives for the ellipsoid that best fits its band."]}, "run_times": {"this_property": ["r²SCAN+rVV10 finite-difference Γ-point phonons with their ground state (9 atoms, 45 k-points): 27 s on 16 vCPUs (Intel Xeon).", "r²SCAN DFPT permittivity and Born charges with their ground state (9 atoms, 45 k-points, further k-points of its own for the field's response): 41 s on 4 vCPUs (Intel Xeon).", "r²SCAN+rVV10 single point with band energies, 4 runs (9 atoms, 45 k-points): from 6 s (bands at 5 k-points) to 15 s (bands at 42 k-points) on 4 vCPUs (Intel Xeon), summing to 34 s.", "Together these used 12 vCPU-minutes."]}}